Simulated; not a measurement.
{"formula": "Tl3Ba2NpTe6", "space_group": "C2/m", "property": "magnetic ground state among collinear orders", "method": {"name": "r²SCAN+rVV10", "program": "dft", "known_error": "On compounds of Ce, Yb and the actinides in our tests, it told rightly whether a magnet has a net moment or is an antiferromagnet in 29 of 41, and gave moments to 30 of 43 that have no magnetic order."}, "notes": ["The moments are spins alone, and a site's is that within a sphere whose radius is about 0.4 of its atom's shortest bond.", "A label such as Te1 counts that element's sites, in the structure's order.", "The values with spin–orbit coupling rest on a further run, with no atom moved and the spins started along c. All the others leave it out. A small change in an actinide's spin doesn't show that the coupling matters little.", "A partly filled 5f shell has several states in r²SCAN, and a calculation can end in one that is up to 0.1 eV per atom above the lowest, with another gap and another ranking of the magnetic orders. In our tests, r²SCAN's volumes for metals with moments on uranium, plutonium or americium ran from 6% too small to 15% too large.", "The moments on neptunium are the spins alone, without the orbital moment, which opposes the spin and is usually as large or larger. The real moments on neptunium, and their order, may be quite different, and in many such metals they vanish.", "The fillings of the 5f orbitals in these states weren't compared, so some of the difference between them may not be a coupling of the spins.", "The ground state's band edges weren't searched for again with spin–orbit coupling, so its gap with that may be too wide. The ground state's two gaps alone don't show whether spin–orbit coupling has inverted the bands.", "r²SCAN+rVV10 can give a metal moments that are too large, or that the real one lacks, and can choose the wrong order."], "caution": "Some of these results are doubtful; see the notes after them.", "structure": {"cell": {"a": 8.362, "b": 14.351, "c": 8.124, "beta": 109.61}, "sites": [["Tl", "2a", 0, 0, 0], ["Tl", "4g", 0, 0.3318, 0], ["Ba", "4h", 0, 0.1643, 0.5], ["Np", "2d", 0, 0.5, 0.5], ["Te", "4i", 0.2847, 0, 0.7429], ["Te", "8j", 0.2249, 0.3506, 0.733]], "relaxed_in": "r²SCAN+rVV10", "starting_structure": "a calculated one from the Alexandria database"}, "values": {"magnetic_order": "antiferromagnetic", "kind_of_order_is_decided_in_this_method": true, "net_moment_μB_per_formula_unit": 0.0, "site_moments_μB": {"Np": [3.3, -3.3], "Te1": [0.06, -0.06], "Te2": [0.06, -0.06]}, "with_spin_orbit": {"sizes_of_spin_moments_μB": {"Np": 3.05}}, "without_it_on_the_same_k_points": {"sizes_of_spin_moments_μB": {"Np": 3.3}}, "list_of_orders": [{"order": "the ground state's order (spins opposed in none of the Np–Np pairs at 8.21 Å and all at 8.31 Å)", "energy_meV_per_magnetic_atom": -37}, {"order": "spins opposed in half of the Np–Np pairs at 8.21 Å and all at 8.31 Å", "energy_meV_per_magnetic_atom": -20}, {"order": "spins opposed in all of the Np–Np pairs at 8.21 Å and all at 8.31 Å", "energy_meV_per_magnetic_atom": -19.7}, {"order": "spins opposed in half of the Np–Np pairs at 8.21 Å and none at 8.31 Å", "energy_meV_per_magnetic_atom": -11.1}, {"order": "parallel spins", "energy_meV_per_magnetic_atom": 0}]}, "ground_state": {"method": "r²SCAN+rVV10", "program": "dft", "energy_above_hull_meV_per_atom": 92}, "notes_on_the_results": {"notes": ["By their coarse meshes of k-points, the list's energies can be several meV off.", "Spins are opposed in all of the Np–Np pairs at 8.12 Å and in none at 8.30 Å. The spins form alternating (001) layers, 7.7 Å apart. With its spins parallel, the net moment is 2.13 μB per formula unit, which counts the spin outside the spheres too.", "This is the lowest state found from six collinear starts. The list's distances and energies, per Np, are from rougher runs with fewer k-points, on the structure relaxed from parallel spins. With the two compared states relaxed and with the full k-points, this state lies 70 meV per Np below parallel spins. The list leaves out further states, from −10.7 up.", "The ground state's Fermi level lies about 0.2 eV below a gap of about 0.6 eV, with 2 holes between them for every 24 atoms. DFT can miss strong correlation in the 5f bands of neptunium, so the real states at the Fermi level may be quite different."]}}